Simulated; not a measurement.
{"formula": "TeSe2", "space_group": "C2", "property": "quasiparticle band gap", "method": {"name": "G₀W₀ from r²SCAN, without phonons or spin–orbit coupling, but for the values that name the coupling", "program": "dft", "known_error": "In our tests on 16 semiconductors with heavy atoms, none an oxide, G₀W₀ from r²SCAN missed the measured band gap by 0.2 eV on average without spin–orbit coupling, and by 0.13 with it."}, "notes": ["For the gap with spin–orbit coupling, each band edge is moved as the coupling moves it in r²SCAN.", "The DFT code gives the quasiparticle levels, and our own scripts extrapolate them in plane waves and k-points and interpolate them onto a denser mesh of k-points.", "Coordinates of k are in the reciprocal axes of the conventional cell."], "values": {"band_gap_eV": 1.18, "gap_type": "indirect", "valence_top_at": "near k = (0.83, 0.37, 0.47)", "conduction_bottom_at": "near k = (1, 0.32, −0.5)", "least_direct_gap_eV": 1.26, "least_direct_gap_at": "near k = (1, 0.31, −0.49)", "numerical_error_eV": 0.06, "quasiparticle_weight_at_valence_top": 0.75, "quasiparticle_weight_at_conduction_bottom": 0.75, "gap_between_the_same_states_in_r²SCAN_eV": 0.78, "gap_between_the_same_states_with_bare_exchange_eV": 5.4, "band_gap_with_spin_orbit_eV": 1.09, "gap_type_with_spin_orbit": "indirect, but nearly direct", "valence_top_with_spin_orbit_at": "near k = (0.97, 0.29, −0.44)", "least_direct_gap_with_spin_orbit_eV": 1.13}, "structure": {"cell": {"a": 7.6, "b": 4.257, "c": 5.345, "beta": 91.11}, "sites": [["Te", "2a", 0, 0, 0], ["Se", "4c", 0.1157, 0.6172, 0.6599]], "relaxed_in": "r²SCAN+rVV10", "starting_structure": "a calculated one from the Materials Project"}, "ground_state": {"method": "r²SCAN+rVV10", "program": "dft", "energy_above_hull_meV_per_atom": 0, "band_gap_eV": 0.76, "band_gap_with_spin_orbit_eV": 0.7, "magnetic_order": "none"}, "notes_on_the_results": {"notes": ["G₀W₀ starts from r²SCAN without rVV10, whose gap on this structure is 0.77 eV.", "At their nearest, the two edges' k-points lie 0.16 Å⁻¹ apart.", "On 144 k-points, with the screening and the empty bands cut off at 100 eV, G₀W₀'s gap is an unconverged 1.13 eV. Extrapolating the mesh, from 72 and 144 points, changes that by 0.00 eV. Extrapolating the basis, by runs with harder PAW files and cutoffs of up to 400 eV on a coarser mesh, and by a remainder that is fitted to higher cutoffs in small cells, changes it by +0.05 eV. An edge lies between the mesh's points, where the correction is interpolated. The numerical error is about ±0.06 eV, mostly from the basis."]}, "run_times": {"this_property": ["G₀W₀@r²SCAN quasiparticle energies with their ground state, 4 runs (3 atoms): from 7 s (2×2×2 k-mesh, 220 bands, 100 eV screening cutoff) to 36 s (2×2×2 k-mesh, 847 bands, 260 eV screening cutoff) on 4 vCPUs (AMD EPYC), summing to 77 s.", "G₀W₀@r²SCAN quasiparticle energies with their ground state, 2 runs (3 atoms): 18 s (144 k-points, 220 bands, 100 eV screening cutoff) and 28 s (2×2×2 k-mesh, 1,595 bands, 400 eV screening cutoff) on 16 vCPUs (AMD EPYC).", "r²SCAN+rVV10 single point with band energies, 2 runs (3 atoms, 120 k-points): 5 s (bands at 41 k-points) and 5 s (bands at 5 k-points) on 4 vCPUs.", "r²SCAN single point, 2 runs (3 atoms): 6 s (120 k-points) and 12 s (480 k-points) on 4 vCPUs (AMD EPYC).", "r²SCAN single point with band energies, 4 runs (3 atoms, 120 k-points): from 5 s (bands at 8 k-points) to 11 s (bands at 192 k-points) on 4 vCPUs (AMD EPYC), summing to 30 s.", "r²SCAN+SOC single point with band energies (3 atoms, 120 k-points, with a search for the band edges over many further k-points): 14 s on 4 vCPUs (Intel Xeon 6975P-C).", "Together these used 22 vCPU-minutes."]}}